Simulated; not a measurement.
{"formula": "BaMn2V2O8", "space_group": "R-3", "property": "magnetic ground state among collinear orders", "method": {"name": "r²SCAN+U (U = 1.7 eV on Mn and 1 eV on V)", "program": "dft", "known_error": "On oxides and halides with a U in our tests, it told rightly whether a magnet has a net moment or is an antiferromagnet in 158 of 184, missed measured ordered moments by 0.3 μB on average, and gave an order to 10 of 11 that really have none. Its competing phases and elements may have used any of our builds. Put on one zero, their energies agreed within 0.13 meV per atom in nine of ten, but about one magnetic run in fifty ended in another state."}, "notes": ["The moments are spins alone, and a site's is that within a sphere whose radius is about 0.4 of its atom's shortest bond.", "In our tests on oxides of divalent Mn or Ni, the gap in r²SCAN with a U was mostly too narrow, by up to 1.8 eV."], "caution": "Some of these results are doubtful; see the notes after them.", "structure": {"cell": {"a": 5.184, "c": 22.312}, "sites": [["Ba", "3a", 0, 0, 0], ["Mn", "6c", 0, 0, 0.1739], ["V", "6c", 0, 0, 0.4211], ["O", "6c", 0, 0, 0.3468], ["O", "18f", -0.003, 0.3548, 0.7781]], "relaxed_in": "r²SCAN+U (U = 1.7 eV on Mn and 1 eV on V)", "starting_structure": "a calculated one from the Open Quantum Materials Database"}, "values": {"magnetic_order": "antiferromagnetic", "kind_of_order_is_decided_in_this_method": true, "net_moment_μB_per_formula_unit": 0.0, "site_moments_μB": {"Mn": [4.16, -4.16]}, "list_of_orders": [{"order": "the ground state's order (spins opposed in all of the Mn–Mn pairs at 3.03 Å and all at 7.63 Å)", "energy_meV_per_magnetic_atom": -54}, {"order": "spins opposed in all of the Mn–Mn pairs at 3.03 Å and none at 7.63 Å", "energy_meV_per_magnetic_atom": -54}, {"order": "spins opposed in 2/3 of the Mn–Mn pairs at 3.03 Å and 1/3 at 7.63 Å", "energy_meV_per_magnetic_atom": -39}, {"order": "spins opposed in 2/3 of the Mn–Mn pairs at 3.03 Å and 2/3 at 7.63 Å", "energy_meV_per_magnetic_atom": -39}, {"order": "parallel spins", "energy_meV_per_magnetic_atom": 0}]}, "ground_state": {"method": "r²SCAN+U", "program": "dft", "energy_above_hull_meV_per_atom": 12}, "notes_on_the_results": {"notes": ["By their coarse meshes of k-points, the list's energies can be several meV off.", "The crystal lies 12 meV per atom above another structure of this formula, a measured one (COD 2002586) in space group I4_1/acd.", "Spins are opposed in all of the Mn–Mn pairs at 3.01 Å. The spins form alternating (101) layers, 1.5 to 2.9 Å apart.", "This is the lowest state found from eight collinear starts. The list's distances and energies, per Mn, are from rougher runs with fewer k-points, on the structure relaxed from parallel spins. With the two compared states relaxed and with the full k-points, this state lies 56 meV per Mn below parallel spins. The list leaves out further states, from −20 up."]}}